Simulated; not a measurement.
{"property": "hyperfine couplings of a paramagnetic defect, as ESR and ENDOR would see them", "host": "silicon", "formula": "Si", "defect": "Ag on a site of Si next to an interstitial H", "symbol": "Ag_Si–H_i", "charge": 0, "spin_S": "1", "method": "Every coupling is calculated by DFT, and not measured, in the plane-wave PAW program VASP 6.6.1 (a patched build), with the tensors as in Szász, Hornos, Marsman and Gali (Phys. Rev. B 88, 075202). Each is under its method's name: the screened hybrid HSE06; DD-PBE0, an unscreened hybrid with a share of 1/ε∞ = 0.089 of exact exchange (with ε∞ from HSE06 in our DFT code); the meta-GGA r²SCAN; or the GGA PBEsol. With less exact exchange a trapped carrier tends to spread further. The cell has 216 sites, on r²SCAN's lattice from our DFT code, with the Γ point alone, a cutoff of 400 eV and the PAW files Ag_sv_GW, H and Si_GW. The starting structure and the spin came from an earlier search over sites, shapes and spins, in r²SCAN and HSE06 in our DFT code. HSE06 relaxed it at that spin, aiming at forces under 0.05 eV/Å. Each method was then made self-consistent at that one structure and spin, from HSE06's orbitals. To show the one k-point's error, which is probably smaller in the hybrids, PBEsol was also run on a 2×2×2 Monkhorst–Pack mesh. The contact term includes VASP's perturbative term for the core's polarisation at Ag, which VASP finds with a GGA's potential in every method. It leaves out the frozen core's polarisation at Si. No zero-field splitting is given, since this method can't give one for spins on heavier atoms or on separate anions. The calculation is scalar-relativistic, with no spin–orbit coupling, and so has no g shift and no orbital term. It has no vibrations either. Nuclear spins, moments and abundances are from EasySpin's table, after Stone (IAEA INDC(NDS)-0658 and 0650).", "lab_check": "For transition-metal guests' own nuclei, the method missed its check against 28 measured couplings: HSE06's median error in a coupling's size was 39%, with 8 within 30%. DD-PBE0's was 39%, r²SCAN's 51% and PBEsol's 48%. Even the 16 d³ and d⁵ ions of V to Fe, which have little orbital moment, were all too small in size in HSE06, by 30 to 57%. The 5 d⁷ and d⁸ ions of Co, Ni and Cu, whose orbital term is left out, were all too large, by 15 to 216%. For nuclei other than transition-metal guests' own, the method passed its check against 73 measured couplings of 45 centres: HSE06's median error in a coupling's size was 7%, with 65 within 30%. DD-PBE0's was 7%, r²SCAN's 10% and PBEsol's 19%. HSE06's median error in 16 measured quadrupole couplings' sizes was 8%, and 58 of 71 centres had the point group of their source's model. Signs weren't checked, and many of the measured values were read from abstracts or from others' tables. Another 8 measured centres have no finished calculation.", "known_error": "In tests in HSE06 on a few centres, the largest coupling of the atom with the most spin changed by up to 7% in a cell twice as large (5 centres, in SiC, AlN, Si₃N₄ and HfO₂), by up to 3% with a higher cutoff and finer grids (9 centres), and by under 1% when relaxed further (10). In the first two of those tests, weaker couplings changed by up to 11% and 6%. All of those were at the Γ point. For five more centres in smaller cells of InGaZnO₄, In₂O₃ and ZnO, three of them at a mean-value point, the higher cutoff and finer grids changed none by over 4%. In narrower gaps the spin reaches further, and the errors are larger: for Se⁺ in Si, in PBEsol, 512 sites on a mesh changed the nearest Si's coupling by about 20%, and a weaker one by over a factor of two. Each PAW file was tested on a few small radicals or free ions, against all-electron X2C in PySCF in the same functional, with the coupling's operator by our own code. Each isotope below has VASP's error in a for the worst test with s-like spin, and for the worst with pure p or d spin, whose a comes from polarisation alone, where there was such a test. Those errors are percentages of the all-electron HSE06 value, and a positive one lies on the side away from zero. With p or d spin, much of r²SCAN's and PBEsol's difference from HSE06 in a is this error in the core's treatment, so b and the atoms' spins compare the functionals more fairly. The field gradients weren't tested in that way. Quadrupole couplings of B, Zn, Ga, Ge and In may be somewhat off. Searching 61 defects again, with three times the random moves, found a lower state at 7 of their 183 stable charges (4%).", "definitions": "Couplings are for H = S·A·I, with the state's whole spin S, and include the sign of the isotope's magnetic moment. The isotropic part a is the contact term. The axial part b is half of the dipolar principal value of largest size, so an axial tensor has a + 2b along its axis and a − b across it. At g = 2, 28.0 MHz splits a line by 1 mT. Vzz is the electric field gradient's principal value of largest size, and η is |Vxx − Vyy|/|Vzz|. In the methods other than HSE06, b and Vzz are from the principal values whose axes lie nearest to HSE06's. An atom's spin is the net spin, in electrons, of all the space that is nearer to it than to any other atom, so a vacancy's is shared among its neighbours. The parts by angular momentum are those within its PAW sphere, which misses much of a diffuse orbital and can take in some of a neighbour's. Places are in Å from the defect's middle. They and the axes are in the Cartesian frame of the primitive cell below. A small v is a vacancy.", "notes": ["Another state, with S = 0, was relaxed too, and in HSE06 lies 0.12 eV above this one.", "Its relaxation ended with a force of 0.24 eV/Å.", "Spin lies in the d shell of Ag. Except in high-spin d⁵ and octahedral d³, the missing orbital term can change its couplings by up to a factor of three, or even their sign."], "structure_in_HSE06": {"in_words": "One H lies between the sites, with 1 Si at 1.49 Å. One Ag lies 0.79 Å from a 4-fold site of Si, with 1 H at 1.96 Å and 3 Si at 2.43 to 2.44 Å. Those two atoms are 1.96 Å apart.", "atoms_as_element_x_y_z_spin": ["H -0.56 -0.56 -0.58 0.04", "Ag 0.56 0.56 0.58 0.26", "Si -1.43 -1.43 -1.42 0.00", "Si 1.60 1.60 -1.36 0.30", "Si 1.61 -1.38 1.62 0.30", "Si -1.38 1.61 1.63 0.30", "Si 0.10 -2.68 -2.67 0.00", "Si -2.67 0.10 -2.66 0.00", "Si -2.67 -2.67 0.11 0.00", "Si 2.87 2.87 0.11 0.02"]}, "spin_on_all_atoms_by_element": {"HSE06": {"Ag": 0.26, "H": 0.04, "Si": 1.7}, "DD-PBE0": {"Ag": 0.25, "H": 0.04, "Si": 1.72}, "r²SCAN": {"Ag": 0.25, "H": 0.04, "Si": 1.72}, "PBEsol": {"Ag": 0.22, "H": 0.03, "Si": 1.75}, "PBEsol on the mesh": {"Ag": 0.24, "H": 0.04, "Si": 1.72}}, "isotopes": {"¹⁰⁷Ag": {"I": "1/2", "γ/2π_MHz/T": -1.731, "natural_abundance_percent": 51.839, "tests_on_radicals": {"with pure d spin": {"all_electron_a_in_HSE06_MHz": 108, "VASP's_error_percent": {"HSE06": 2}}, "with s-like spin": {"all_electron_a_in_HSE06_MHz": -1759, "VASP's_error_percent": {"HSE06": 1, "r²SCAN": 1, "PBEsol": 0}}, "VASP's_error_in_b_in_HSE06_percent": 1}}, "¹H": {"I": "1/2", "γ/2π_MHz/T": 42.577, "natural_abundance_percent": 99.9885, "tests_on_radicals": {"with s-like spin": {"all_electron_a_in_HSE06_MHz": 1440, "VASP's_error_percent": {"HSE06": 0, "r²SCAN": 1, "PBEsol": 0}}}}, "²⁹Si": {"I": "1/2", "γ/2π_MHz/T": -8.465, "natural_abundance_percent": 4.6832, "tests_on_radicals": {"with s-like spin": {"all_electron_a_in_HSE06_MHz": -416, "VASP's_error_percent": {"HSE06": 1, "r²SCAN": -5, "PBEsol": 2}}, "with pure p spin": {"all_electron_a_in_HSE06_MHz": -145, "VASP's_error_percent": {"HSE06": 3, "r²SCAN": -15, "PBEsol": 8}}, "VASP's_error_in_b_in_HSE06_percent": -1}}}, "about_the_shells": "No symmetry was imposed on the runs. The approximate point group has those of the crystal's operations that keep the nearby atoms within 0.07 Å (0.2 Å in a flexible network, if its bonds match), and the main spins and their couplings within 15%, in HSE06 or on a mesh if one was run. Spins and tensors are averaged over it, since the supercell and its k-point often have less symmetry than the defect. Where they split like nuclei by more than that, the group found is too low. A shell is the nuclei of one element that lie about as far from the defect's middle and whose principal values match within about 5% of the largest, by symmetry or by chance. Its values are their mean, and its place, neighbours and axis are those of one of them. Only the defect's own atoms, those with the most spin and the most strongly coupled are given, and none that lies nearly as close to the defect's image in the next cell. The values are for one frozen structure, whose spin can be gathered on fewer atoms than ESR finds. A real centre that hops or tunnels between like distortions shows their average, and one on another of the host's sites may differ.", "approximate_point_group": "C3v", "shells": [{"nucleus": "¹⁰⁷Ag", "count": 1, "role": "the defect's own", "place_Å": "0.56 0.56 0.58", "from_the_nearest_atom_with_the_most_spin_Å": 2.43, "neighbours": "1 H at 1.96 Å and 3 Si at 2.43 to 2.44 Å", "spin_on_each_atom": {"HSE06": 0.26, "DD-PBE0": 0.248, "r²SCAN": 0.246, "PBEsol": 0.223, "PBEsol on the mesh": 0.236}, "spin_in_its_sphere_in_HSE06": {"s": -0.007, "p": 0.058, "d": 0.032, "f": 0.001}, "isotropic_a_MHz": {"HSE06": 33.3, "DD-PBE0": 23.8, "r²SCAN": 31.6, "PBEsol": 10.1, "PBEsol on the mesh": 12.5}, "core's_part_of_a_in_HSE06_MHz": 1.53, "axial_b_MHz": {"HSE06": 10.5, "DD-PBE0": 9.59, "r²SCAN": 9.89, "PBEsol": 8.29, "PBEsol on the mesh": 8.74}, "principal_values_in_HSE06_MHz": [54.4, 22.8, 22.8], "axis_of_b_in_HSE06": "0.58 0.58 0.58"}, {"nucleus": "¹H", "count": 1, "role": "the defect's own", "place_Å": "-0.56 -0.56 -0.58", "from_the_nearest_atom_with_the_most_spin_Å": 3.16, "neighbours": "1 Si at 1.49 Å and 1 Ag at 1.96 Å", "spin_on_each_atom": {"HSE06": 0.042, "DD-PBE0": 0.038, "r²SCAN": 0.037, "PBEsol": 0.032, "PBEsol on the mesh": 0.039}, "isotropic_a_MHz": {"HSE06": 0.13, "DD-PBE0": -0.1, "r²SCAN": 1.01, "PBEsol": -0.57, "PBEsol on the mesh": -0.1}, "axial_b_MHz": {"HSE06": 0.58, "DD-PBE0": 0.6, "r²SCAN": 0.64, "PBEsol": 0.59, "PBEsol on the mesh": 0.55}, "principal_values_in_HSE06_MHz": [1.29, -0.45, -0.45], "axis_of_b_in_HSE06": "0.58 0.58 0.58"}, {"nucleus": "²⁹Si", "count": 3, "role": "the one with the most spin in HSE06", "place_Å": "-1.38 1.61 1.63", "neighbours": "3 Si at 2.32 to 2.33 Å and 1 Ag at 2.44 Å", "spin_on_each_atom": {"HSE06": 0.302, "DD-PBE0": 0.274, "r²SCAN": 0.284, "PBEsol": 0.231, "PBEsol on the mesh": 0.245}, "spin_in_its_sphere_in_HSE06": {"s": 0.012, "p": 0.118, "d": 0.003}, "isotropic_a_MHz": {"HSE06": -44.2, "DD-PBE0": -35.7, "r²SCAN": -45.9, "PBEsol": -31.1, "PBEsol on the mesh": -34.9}, "axial_b_MHz": {"HSE06": -19.0, "DD-PBE0": -17.1, "r²SCAN": -17.8, "PBEsol": -14.1, "PBEsol on the mesh": -14.9}, "principal_values_in_HSE06_MHz": [-82.1, -25.4, -25.0], "axis_of_b_in_HSE06": "0.62 -0.56 -0.56"}, {"nucleus": "²⁹Si", "count": 9, "place_Å": "-1.25 4.23 4.24", "from_the_nearest_atom_with_the_most_spin_Å": 3.71, "neighbours": "4 Si at 2.34 to 2.36 Å", "spin_on_each_atom": {"HSE06": 0.029, "DD-PBE0": 0.03, "r²SCAN": 0.03, "PBEsol": 0.029, "PBEsol on the mesh": 0.031}, "spin_in_its_sphere_in_HSE06": {"s": 0.002, "p": 0.011, "d": 0.001}, "isotropic_a_MHz": {"HSE06": -9.59, "DD-PBE0": -8.9, "r²SCAN": -10.8, "PBEsol": -8.29, "PBEsol on the mesh": -10.5}, "axial_b_MHz": {"HSE06": -1.97, "DD-PBE0": -1.95, "r²SCAN": -1.98, "PBEsol": -1.83, "PBEsol on the mesh": -1.85}, "principal_values_in_HSE06_MHz": [-13.5, -7.77, -7.47], "axis_of_b_in_HSE06": "0.59 -0.57 -0.57"}, {"nucleus": "²⁹Si", "count": 6, "place_Å": "-5.35 5.56 0.12", "from_the_nearest_atom_with_the_most_spin_Å": 5.8, "neighbours": "4 Si at 2.35 to 2.36 Å", "spin_on_each_atom": {"HSE06": 0.014, "DD-PBE0": 0.015, "r²SCAN": 0.016, "PBEsol": 0.016, "PBEsol on the mesh": 0.016}, "spin_in_its_sphere_in_HSE06": {"s": 0.001, "p": 0.006}, "isotropic_a_MHz": {"PBEsol": -4.21, "PBEsol on the mesh": -6.44}, "axial_b_MHz": {"HSE06": -1.01, "DD-PBE0": -1.07, "r²SCAN": -1.09, "PBEsol": -1.1, "PBEsol on the mesh": -0.85}, "principal_values_in_HSE06_MHz": [-6.0, -3.02, -2.9], "axis_of_b_in_HSE06": "0.67 -0.65 0.36"}, {"nucleus": "²⁹Si", "count": 3, "place_Å": "5.57 5.57 0.12", "from_the_nearest_atom_with_the_most_spin_Å": 5.81, "neighbours": "4 Si at 2.34 to 2.36 Å", "spin_on_each_atom": {"HSE06": 0.011, "DD-PBE0": 0.011, "r²SCAN": 0.011, "PBEsol": 0.011, "PBEsol on the mesh": 0.012}, "spin_in_its_sphere_in_HSE06": {"s": 0.001, "p": 0.004}, "isotropic_a_MHz": {"HSE06": -3.71, "DD-PBE0": -3.76, "r²SCAN": -4.19, "PBEsol": -3.99, "PBEsol on the mesh": -4.31}, "axial_b_MHz": {"HSE06": -0.69, "DD-PBE0": -0.68, "r²SCAN": -0.68, "PBEsol": -0.63, "PBEsol on the mesh": -0.69}, "principal_values_in_HSE06_MHz": [-5.09, -3.1, -2.95], "axis_of_b_in_HSE06": "0.62 0.62 0.47"}, {"nucleus": "²⁹Si", "count": 1, "place_Å": "-1.43 -1.43 -1.42", "from_the_nearest_atom_with_the_most_spin_Å": 4.29, "neighbours": "1 H at 1.49 Å and 3 Si at 2.33 Å", "spin_on_each_atom": {"HSE06": 0.004, "DD-PBE0": 0.007, "r²SCAN": 0.006, "PBEsol": 0.01, "PBEsol on the mesh": 0.006}, "spin_in_its_sphere_in_HSE06": {"s": -0.001, "p": 0.001, "d": 0.001}, "isotropic_a_MHz": {"HSE06": 3.98, "DD-PBE0": 2.69, "r²SCAN": 2.59, "PBEsol": 1.17, "PBEsol on the mesh": 1.65}, "axial_b_MHz": {"HSE06": 0.28, "DD-PBE0": 0.32, "r²SCAN": 0.27, "PBEsol": 0.42, "PBEsol on the mesh": 0.23}, "principal_values_in_HSE06_MHz": [4.55, 3.7, 3.7], "axis_of_b_in_HSE06": "0.58 0.58 0.58"}, {"nucleus": "²⁹Si", "count": 6, "place_Å": "-2.64 2.85 0.11", "from_the_nearest_atom_with_the_most_spin_Å": 2.33, "neighbours": "4 Si at 2.33 to 2.36 Å", "spin_on_each_atom": {"HSE06": 0.029, "DD-PBE0": 0.032, "r²SCAN": 0.029, "PBEsol": 0.034, "PBEsol on the mesh": 0.033}, "spin_in_its_sphere_in_HSE06": {"p": 0.007, "d": 0.004}, "isotropic_a_MHz": {"HSE06": -0.91, "DD-PBE0": -1.29, "r²SCAN": -3.21, "PBEsol": -2.43, "PBEsol on the mesh": -4.05}, "axial_b_MHz": {"HSE06": -1.5, "DD-PBE0": -1.56, "r²SCAN": -1.54, "PBEsol": -1.59, "PBEsol on the mesh": -1.37}, "principal_values_in_HSE06_MHz": [-3.92, 0.73, 0.46], "axis_of_b_in_HSE06": "0.68 -0.65 0.34"}], "agreement_between_methods": {"about": "Each is against HSE06. The overlap is 1 − Σ|s − s′|/Σ(|s| + |s′|) over all atoms, and is 1 where their spins are the same. The counts and the mean are over the shells above that have a principal value of 5 MHz or more in HSE06, and the mean is of the changes' sizes, in the principal value whose axis lies nearest to that of HSE06's largest.", "DD-PBE0": {"overlap_of_the_atoms'_spins": 0.95, "shells_with_the_same_sign_of_a": "5 of 5", "same_strongest_shell": true, "mean_change_in_the_largest_principal_value_percent": 9}, "r²SCAN": {"overlap_of_the_atoms'_spins": 0.96, "shells_with_the_same_sign_of_a": "5 of 5", "same_strongest_shell": true, "mean_change_in_the_largest_principal_value_percent": 9}, "PBEsol": {"overlap_of_the_atoms'_spins": 0.87, "shells_with_the_same_sign_of_a": "5 of 5", "same_strongest_shell": true, "mean_change_in_the_largest_principal_value_percent": 20}}, "host_crystal": {"space_group": "Fd-3m", "primitive_cell_Å": ["0.0000 2.7221 -2.7221", "-2.7221 -2.7221 0.0000", "0.0000 2.7221 2.7221"], "supercell_matrix": [[-3, -6, -3], [-3, 0, 3], [-3, 0, -3]], "nearest_image_Å": 16.3}, "run_times": ["a rough start in PBEsol or PBEsol+U, an HSE06 relaxation, and the couplings in HSE06 and then in the three other methods, and in PBEsol on a mesh, in VASP (217 atoms): 28,828 s on 32 vCPUs (AMD EPYC).", "a rough start in PBEsol or PBEsol+U and an HSE06 relaxation of the other state, in VASP (217 atoms): 5,218 s on 32 vCPUs (AMD EPYC)."]}